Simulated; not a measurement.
{"formula": "Tb4OsBr4", "space_group": "C2/c", "property": "relaxed structure and formation energy", "method": {"name": "r²SCAN+rVV10", "program": "our DFT code"}, "notes": ["A learned potential took the relaxation's first steps, and DFT finished it. No distortion of lower symmetry was looked for, except any that an order of spins or orbitals brings, so the crystal may be unstable against one.", "The values with spin–orbit coupling rest on a further run, with no atom moved. All the others leave it out.", "The hull is built from a list of measured and predicted phases of these elements, in the same method. Most of those were relaxed by a learned potential and then loosely by DFT, which in a few left the potential's cell as it was.", "A label such as Tb1 counts that element's sites, in the structure's order.", "Our list of phases has no other structure of this formula, so none was compared.", "Tb is calculated as trivalent, with its 4f electrons held in the core, so their moment and levels are left out. Its PAW file is pslibrary's, regenerated with an added f projector that was set by agreement with VASP.", "Holding 4f in the core leaves false steps in formation energy from one lanthanide to the next. The energy above the hull mostly cancels these steps. A frozen 4f shell overstates the lanthanides' contraction. In our r²SCAN tests against measured cells, insulators' volumes were typically 2% too large with Pr or Nd and 1 to 2% too small with Dy to Tm, against 0.5% too large with Y, La or Lu.", "With spin–orbit coupling a gap in r²SCAN+rVV10 is usually too narrow, so it needn't be nearer the real one than the gap without.", "Its values with spin–orbit coupling are our DFT code's without it, plus the changes that VASP finds in r²SCAN, since our DFT code can't add it with our PAW files that hold 4f electrons in the core."], "caution": "Some of these results are doubtful; see the notes after them.", "structure": {"cell": {"a": 12.574, "b": 12.449, "c": 6.536, "beta": 90.89}, "sites": [["Tb", "8f", 0.0766, 0.1757, 0.4906], ["Tb", "8f", 0.1744, 0.0767, 0.009], ["Os", "4e", 0, 0.9952, 0.25], ["Br", "8f", 0.1168, 0.3038, 0.0867], ["Br", "8f", 0.1952, 0.3884, 0.5888]], "relaxed_in": "r²SCAN+rVV10", "before_relaxation": {"source": "a guess, made by putting other elements into another crystal's structure, and relaxing or resizing it with learned potentials", "space_group": "C2/c", "cell": {"a": 12.668, "b": 12.525, "c": 6.687, "beta": 90.78}, "sites": [["Tb", "8f", 0.0764, 0.1745, 0.493], ["Tb", "8f", 0.1729, 0.0765, 0.0091], ["Os", "4e", 0, 0.9967, 0.25], ["Br", "8f", 0.117, 0.3008, 0.0836], ["Br", "8f", 0.1983, 0.3879, 0.5867]]}}, "values": {"formation_energy_eV_per_atom": -1.49, "energy_above_hull_meV_per_atom": 0, "band_gap_eV": 0.84, "gap_is_direct": false, "least_direct_gap_eV": 0.86, "density_g_per_cm3": 7.44, "volume_Å3_per_atom": 28.42, "magnetic_order_without_4f_moments": "none", "formation_energy_with_spin_orbit_eV_per_atom": -1.487, "band_gap_with_spin_orbit_eV": 0.7, "least_direct_gap_with_spin_orbit_eV": 0.73, "dimensions_of_bonding": 3, "is_polar": false, "nearest_neighbours_Å": {"Tb–Os": 2.89, "Tb–Br": 2.94}, "neighbours": {"Tb1": "2 Os at 2.90 Å, 4 Br at 2.95 to 3.13 Å and 4 Tb at 3.38 to 3.66 Å", "Tb2": "2 Os at 2.89 and 2.90 Å, 4 Br at 2.94 to 3.11 Å and 3 Tb (1 at 3.38, 1 at 3.39 and 1 at 3.61 Å)", "Os": "8 Tb (2 at 2.89 and 6 at 2.90 Å) and 2 Os at 3.27 Å", "Br1": "4 Tb at 2.95 to 3.13 Å", "Br2": "4 Tb at 2.94 to 3.11 Å"}, "lowest_mixture_of_other_formulas": [{"formula": "Tb3OsBr3", "space_group": "P2_1/m", "share_of_atoms": 0.778, "formation_energy_eV_per_atom": -1.412, "structure_is_from": "Alexandria"}, {"formula": "Tb2Br3", "space_group": "C2/m", "share_of_atoms": 0.185, "formation_energy_eV_per_atom": -1.769, "structure_is_by_analogy": true}, {"formula": "Tb", "space_group": "R-3m", "share_of_atoms": 0.037, "formation_energy_eV_per_atom": -0.006, "lies_below_the_elements_reference": true, "structure_is_from": "the Materials Project"}], "energy_above_that_mixture_meV_per_atom": -64}, "notes_on_the_results": {"notes": ["Through its 4 Br, Tb1 shares edges with 3 Tb, and corners with 6 Tb (Tb–Br–Tb 69 to 158°). Through its 4 Br, Tb2 shares edges with 2 Tb, and corners with 8 Tb (Tb–Br–Tb 69 to 158°). That count leaves out Os.", "The formation energy is relative to hcp Tb (taken without spin, though weak 5d moments would lower that metal by about 20 meV per atom in r²SCAN with 4f frozen), hcp Os and solid Br₂.", "The relaxed crystal is itself among the listed phases, one built by analogy with a form of Y₄OsBr₄.", "No lower state came from starting with parallel or opposed spins.", "The band gap is indirect, from the zone-boundary point k = (1, 0, 0) to a point near k = (0.44, 0, 0.01). At their nearest, the two edges' k-points lie 0.28 Å⁻¹ apart. The least direct gap lies at the zone-boundary point k = (0.5, 0.5, 0). Here k is in the reciprocal axes of the conventional cell.", "In VASP's r²SCAN, the gap with spin–orbit coupling is 0.72 eV, against 0.86 eV without it. Its band edges weren't searched for again with spin–orbit coupling, so its gap with that may be too wide.", "At its size, the gap in r²SCAN+rVV10 is typically 20 to 40% too narrow, by our tests, and can be under half the real one."], "on_the_method": {"known_error": "On compounds with a large volume per atom in our tests, it missed measured formation enthalpies by 0.06 eV per atom and volumes by 1.7% on average. Its competing phases and elements may have used any of our builds. Put on one zero, their energies agreed within 0.13 meV per atom in nine of ten, but about one magnetic run in fifty ended in another state."}}, "run_times": {"relaxation_and_ground_state": ["The learned potential PET-OMat, first guess at the structure, which DFT may not use (18 atoms): 9 s on 4 vCPUs (AMD EPYC).", "Our DFT code, r²SCAN+rVV10 single point, 4 runs (18 atoms): from 12 s (24 k-points, spin-polarised) to 24 s (96 k-points) on 16 vCPUs (Intel Xeon), summing to 70 s.", "Our DFT code, r²SCAN+rVV10 single point (18 atoms, 24 k-points, light settings): 21 s on 4 vCPUs (Intel Xeon).", "Our DFT code, r²SCAN+rVV10 relaxation (18 atoms, 40 k-points, 6 steps): 30 s on 16 vCPUs (Intel Xeon).", "Our DFT code, r²SCAN+rVV10 single point with band energies, 3 runs (18 atoms, 48 k-points): from 15 s (bands at 52 k-points) to 43 s (bands at 85 k-points) on 16 vCPUs (Intel Xeon), summing to 73 s."]}}